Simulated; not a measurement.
{"formula": "Ra2Os7O18", "space_group": "P-1", "property": "electric field gradients and quadrupole couplings", "method": {"name": "r²SCAN", "program": "dft", "known_error": "These runs use the DFT code's usual PAW data, as the ground state did."}, "notes": ["The gradients are for atoms at rest. Vzz is the tensor's principal value of largest size. A coupling is the size of eQVzz/h, for the isotope's tabulated quadrupole moment Q (Stone, IAEA, INDC(NDS)-0833, 2021). A site's number counts its element's sites in the structure's order.", "Spin–orbit coupling is left out, which can move the gradients at and beside Os. In our tests it moved some heavy elements' by next to nothing, and Bi's in Bi₂Se₃ by over half.", "The gradients are those of the magnetic state, whose order, uneven filling of the orbitals or slight distortion can give a site a gradient or an asymmetry that the structure's symmetry forbids. Where it makes a site's atoms differ, the largest is given. An NQR line leaves out the hyperfine field of that order, which would split it.", "The gradient at Os depends on how its open d shell is filled, which spin–orbit coupling, left out here, can change. In our tests on four salts of Fe with nearly degenerate d orbitals, the splittings were mostly 1.6 to 3 times too large.", "The remaining notes are on the crystal's structure and ground state.", "Nearly all the compounds of Ra from which the hull is built are copies of like elements' compounds, so a missing competing phase is likelier than usual.", "Without a U, r²SCAN can turn an insulating oxide or halide with moments into a metal.", "The magnetic orders were compared without spin–orbit coupling, which is strong on Os, and can change which is lowest.", "r²SCAN can give a metal moments that are too large, or that the real one lacks, and can choose the wrong order."], "values": {"sites": {"Ra": {"Vzz_1e21_V_per_m2": -13.9, "asymmetry": 0.18}, "Os1": {"Vzz_1e21_V_per_m2": -28.3, "asymmetry": 0.46, "Vzz_axis": "at 89° to its shortest bond (to O)", "isotope": "189Os", "quadrupole_coupling_size_MHz": 588, "highest_NQR_line_MHz": 304}, "Os2": {"Vzz_1e21_V_per_m2": -17.9, "asymmetry": 0.57, "Vzz_axis": "towards a neighbouring O", "isotope": "189Os", "quadrupole_coupling_size_MHz": 371, "highest_NQR_line_MHz": 195}, "Os3": {"Vzz_1e21_V_per_m2": 11.7, "asymmetry": 0.71, "Vzz_axis": "at 46° to its shortest bond (to O)", "isotope": "189Os", "quadrupole_coupling_size_MHz": 243, "highest_NQR_line_MHz": 131}, "Os4": {"Vzz_1e21_V_per_m2": 19.3, "asymmetry": 0.31, "Vzz_axis": "at 56° to its shortest bond (to O)", "isotope": "189Os", "quadrupole_coupling_size_MHz": 402, "highest_NQR_line_MHz": 204}, "O1": {"Vzz_1e21_V_per_m2": 4.05, "asymmetry": 0.6, "isotope": "17O", "quadrupole_coupling_size_MHz": 2.51, "highest_NQR_line_MHz": 0.71}, "O2": {"Vzz_1e21_V_per_m2": 6.88, "asymmetry": 0.67, "isotope": "17O", "quadrupole_coupling_size_MHz": 4.26, "highest_NQR_line_MHz": 1.19}, "O3": {"Vzz_1e21_V_per_m2": 8.66, "asymmetry": 0.25, "isotope": "17O", "quadrupole_coupling_size_MHz": 5.36, "highest_NQR_line_MHz": 1.59}, "O4": {"Vzz_1e21_V_per_m2": -5.62, "asymmetry": 0.77, "isotope": "17O", "quadrupole_coupling_size_MHz": 3.48, "highest_NQR_line_MHz": 0.956}, "O5": {"Vzz_1e21_V_per_m2": 4.82, "asymmetry": 0.71, "isotope": "17O", "quadrupole_coupling_size_MHz": 2.98, "highest_NQR_line_MHz": 0.828}, "O6": {"Vzz_1e21_V_per_m2": -7.88, "asymmetry": 0.58, "isotope": "17O", "quadrupole_coupling_size_MHz": 4.88, "highest_NQR_line_MHz": 1.38}, "O7": {"Vzz_1e21_V_per_m2": -4.42, "asymmetry": 0.32, "isotope": "17O", "quadrupole_coupling_size_MHz": 2.73, "highest_NQR_line_MHz": 0.805}, "O8": {"Vzz_1e21_V_per_m2": -7.73, "asymmetry": 0.66, "isotope": "17O", "quadrupole_coupling_size_MHz": 4.79, "highest_NQR_line_MHz": 1.34}, "O9": {"Vzz_1e21_V_per_m2": 8.1, "asymmetry": 0.51, "isotope": "17O", "quadrupole_coupling_size_MHz": 5.01, "highest_NQR_line_MHz": 1.44}}}, "structure": {"cell": {"a": 6.851, "b": 7.318, "c": 7.476, "alpha": 94.99, "beta": 92.01, "gamma": 115.35}, "sites": [["Ra", "2i", 0.3109, 0.6825, 0.1227], ["Os", "1a", 0, 0, 0], ["Os", "2i", 0.1953, 0.3669, 0.6766], ["Os", "2i", 0.2093, 0.8557, 0.6813], ["Os", "2i", 0.3718, 0.282, 0.3983], ["O", "2i", 0.0751, 0.7656, 0.4577], ["O", "2i", 0.0873, 0.2541, 0.8996], ["O", "2i", 0.1142, 0.5846, 0.7601], ["O", "2i", 0.0895, 0.1488, 0.2489], ["O", "2i", 0.2617, 0.9762, 0.925], ["O", "2i", 0.2894, 0.1409, 0.6194], ["O", "2i", 0.331, 0.5349, 0.4734], ["O", "2i", 0.4834, 0.555, 0.7955], ["O", "2i", 0.5068, 0.9069, 0.6747]], "relaxed_in": "r²SCAN", "starting_structure": "a guess, made by putting other elements into another crystal's structure, with its cell estimated from like compounds, by learned potentials and a fit to DFT's volumes"}, "ground_state": {"method": "r²SCAN", "program": "dft", "energy_above_hull_meV_per_atom": 0, "magnetic_order": "ferrimagnetic"}, "notes_on_the_results": {"notes": ["By Löwdin's projections in the DFT code, Os1's d orbitals hold 5.95 electrons, and dxy + dx²−y² − (dxz + dyz)/2 − dz² is −0.21, with z along the axis of Vzz; Os2's d orbitals hold 6.01 electrons, and dxy + dx²−y² − (dxz + dyz)/2 − dz² is −0.06, with z along the axis of Vzz; Os4's d orbitals hold 6.03 electrons, and dxy + dx²−y² − (dxz + dyz)/2 − dz² is +0.42, with z along the axis of Vzz. These counts move charge from anions to cations, so they compare only between sites with like neighbours, and to about 0.03 electron. A positive imbalance makes Vzz more positive, but uneven p orbitals, which aren't counted, often outweigh it.", "At Ra, O1, O2, O3, O4, O5, O6, O7, O8 and O9, a coarser mesh of k-points may change the gradient by up to a quarter, or by 0.04 × 10²¹ V/m² where it is small.", "We haven't compared a gradient at Ra, Os1, Os2, Os3 and Os4 with measurement, so the known error doesn't cover it."]}, "run_times": {"this_property": ["r²SCAN single point with electric field gradients (27 atoms, 336 k-points, spin-polarised): 3.9 min on 16 vCPUs (Intel Xeon).", "r²SCAN single point with electric field gradients on a coarser k-mesh as a check (27 atoms, 180 k-points, spin-polarised): 2.2 min on 16 vCPUs (Intel Xeon).", "r²SCAN single point (27 atoms, 320 k-points, spin-polarised): 7.7 min on 16 vCPUs (Intel Xeon).", "Together these used 3.7 vCPU-hours."]}}